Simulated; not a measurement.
{"material": "amorphous In₇₉Sn₁₂Al₉ oxide", "family": "amorphous oxide semiconductors", "design": {"base": "In", "second": "Al", "second_percent": 9, "third": "Sn", "third_percent": 12, "fourth": null, "fourth_percent": 0}, "nominal_atomic_percent": {"Al": 3.52, "In": 30.86, "O": 60.94, "Sn": 4.69}, "method": "One cell of this glass, which learned potentials quenched from the melt and DFT then relaxed. One cell's values scatter about the glass's. Springs kept the hot anions from pairing. So fast a quench leaves more disorder than a real glass has, and the composition may really crystallise or unmix. VASP then calculated the cells in r²SCAN+rVV10 at one k-point, without spin. A cell counts as relaxed if no force is over 0.15 eV/Å. A learned potential proposes how the ions follow a strain or a field, and directions in which it slides are pinned. That can leave one cell's modulus a fifth too high. The moduli are Voigt's averages, an upper bound. Neighbours are counted within 1.32 times the cation's usual distance to its three nearest anions, and their means are over the cations. The mean bond length averages each kind of bond's median. The formation energy is from the elements' crystals and molecules, whose runs had their own cutoff and k-meshes, with no correction. The electrons' responses are plain r²SCAN's. The spectrum is of independent electrons on a finer mesh, with the empty bands raised by HSE06's shift. Tauc's line is fitted where α is 30,000 to 200,000 per cm, and no gap is given where it ends well below the cells' lowest transitions. The index is at 633 nm, from ε∞ in a finite field, with that spectrum's dispersion.", "check_against_measurements": {"summary": "Against measurements on dense films and bulk glasses of oxides and oxynitrides, this method's mean error, and its root-mean-square error in a change, were: density 1% low and 5% (45 cases); Young's modulus 18% low and 21% (29 cases); index 1% high and 3% (34 cases); dielectric constant κ 3% low and 37% (76 cases); Tauc gap 13% low and 23% (31 cases, and 1 with no value). Over amorphous materials of all sorts, they were 1% high and 2% for 50 bond lengths, and 1% high and 13% for 53 coordination numbers. No formation energy or thermal conductivity was compared.", "properties": {"density": {"bar": "met", "least_change_taken_as_resolved": "12%"}, "Young's modulus": {"bar": "missed, with an error in a change of 21% (23% among films), against a bar of 11% and 64% for predicting no change", "least_change_taken_as_resolved": "26%"}, "refractive index": {"bar": "missed, with an error in a change of 4.1% among films, against a bar of 3.5% and 19% for predicting no change", "least_change_taken_as_resolved": "7%"}, "dielectric constant κ": {"bar": "missed, with an error in a change of 37% (45% among films), against a bar of 15% and 90% for predicting no change", "least_change_taken_as_resolved": "57%"}, "mean bond length": {"bar": "missed, with an error in a change of 2.7% among films, against a bar of 2% and 22% for predicting no change", "least_change_taken_as_resolved": "4%"}, "mean coordination number": {"bar": "missed, with an error in a change of 13% (15% among films), against a bar of 10% and 69% for predicting no change", "least_change_taken_as_resolved": "17%"}}}, "atoms_in_the_cell": {"Al": 4, "In": 32, "O": 62, "Sn": 4}, "density_g_per_cm3": 6.66, "mean_coordination": 5.7, "mean_bond_length_angstrom": 2.127, "formation_energy_ev_per_atom": -1.924, "failures": ["It gave no elastic constants. They came out unstable, which this method's noise can cause."], "structure_from_the_learned_potential": {"cubic_cell_side_angstrom": 10.961, "positions_angstrom": {"Al": [[5.82, 6.009, 7.739], [8.837, 5.318, 9.087], [2.625, 4.893, 1.587], [5.334, 1.491, 4.335]], "In": [[8.143, 1.99, 3.184], [3.857, 8.593, 8.562], [5.149, 2.514, 1.533], [6.961, 9.913, 2.365], [3.887, 10.321, 2.123], [5.235, 8.631, 5.33], [1.28, 9.331, 0.209], [5.013, 0.49, 7.092], [10.275, 9.496, 2.762], [4.377, 3.536, 7.189], [10.725, 4.471, 3.188], [9.148, 10.813, 9.254], [7.612, 3.391, 6.232], [7.367, 5.266, 1.488], [8.508, 8.116, 0.213], [4.985, 5.169, 4.277], [0.991, 3.471, 8.946], [2.565, 2.973, 4.384], [0.025, 6.087, 0.349], [4.812, 7.55, 1.27], [8.277, 10.539, 5.352], [10.432, 5.331, 6.301], [2.282, 7.322, 3.443], [6.403, 10.569, 10.3], [9.25, 3.116, 0.316], [3.377, 1.442, 10.067], [8.326, 7.121, 4.157], [10.911, 1.798, 5.871], [0.289, 8.496, 6.156], [1.162, 1.674, 1.57], [1.347, 0.115, 8.43], [6.74, 2.925, 9.463]], "O": [[3.785, 9.825, 6.308], [0.193, 1.844, 7.888], [3.83, 7.026, 5.041], [8.796, 10.083, 7.27], [1.355, 1.258, 4.392], [2.705, 10.011, 9.826], [4.106, 7.18, 10.232], [5.308, 8.832, 3.224], [2.05, 7.997, 7.468], [5.491, 1.612, 10.515], [0.845, 10.555, 6.439], [6.676, 5.95, 3.371], [8.412, 8.291, 2.412], [8.63, 10.911, 3.295], [1.11, 5.099, 7.58], [10.385, 4.325, 9.962], [9.777, 8.874, 4.673], [7.815, 9.046, 9.362], [9.516, 6.737, 9.968], [3.259, 4.526, 5.6], [9.26, 5.318, 4.556], [10.078, 2.482, 2.165], [4.472, 3.165, 3.429], [9.72, 7.299, 6.981], [5.287, 10.204, 8.677], [6.187, 0.062, 5.34], [1.13, 5.909, 2.321], [8.107, 10.29, 0.55], [6.718, 2.749, 4.511], [10.948, 9.993, 9.548], [5.644, 7.811, 7.397], [6.235, 2.283, 7.552], [3.767, 6.013, 2.493], [1.282, 1.88, 10.43], [0.682, 10.67, 1.737], [3.824, 0.369, 3.884], [10.71, 8.163, 1.006], [6.706, 6.965, 0.584], [5.546, 4.603, 8.956], [5.957, 4.913, 6.274], [8.429, 1.672, 9.877], [5.361, 9.624, 0.814], [4.128, 4.18, 0.662], [8.937, 1.72, 5.395], [1.808, 3.479, 2.409], [3.923, 5.937, 7.875], [9.489, 5.122, 1.578], [0.997, 6.626, 5.2], [3.139, 3.498, 8.965], [9.014, 4.255, 7.535], [3.337, 1.187, 1.215], [2.829, 8.567, 1.657], [1.516, 9.125, 4.172], [3.165, 1.094, 8.044], [6.064, 0.924, 2.686], [7.274, 3.159, 1.586], [1.967, 5.316, 10.888], [4.187, 1.988, 5.738], [7.513, 6.307, 8.252], [7.339, 8.376, 5.533], [0.462, 3.696, 5.036], [7.849, 4.439, 10.322]], "Sn": [[3.783, 5.225, 9.867], [7.932, 8.154, 7.548], [2.485, 6.239, 6.533], [2.4, 10.634, 5.096]]}}, "structure_relaxed_by_dft": {"cubic_cell_side_angstrom": 10.938, "positions_angstrom": {"Al": [[5.798, 5.997, 7.723], [8.815, 5.307, 9.075], [2.62, 4.889, 1.592], [5.318, 1.493, 4.315]], "In": [[8.134, 1.983, 3.182], [3.872, 8.598, 8.552], [5.145, 2.519, 1.523], [6.952, 9.877, 2.365], [3.888, 10.307, 2.101], [5.218, 8.62, 5.322], [1.299, 9.305, 0.209], [5.004, 0.506, 7.078], [10.258, 9.457, 2.748], [4.346, 3.532, 7.174], [10.7, 4.458, 3.197], [9.19, 10.835, 9.15], [7.599, 3.417, 6.189], [7.355, 5.259, 1.48], [8.496, 8.119, 0.2], [4.967, 5.16, 4.26], [0.969, 3.441, 8.929], [2.554, 2.965, 4.378], [0.02, 6.079, 0.355], [4.811, 7.539, 1.255], [8.255, 10.503, 5.329], [10.41, 5.302, 6.3], [2.277, 7.315, 3.428], [6.432, 10.597, 10.288], [9.231, 3.091, 0.317], [3.364, 1.442, 10.051], [8.31, 7.086, 4.155], [10.877, 1.771, 5.869], [0.262, 8.478, 6.16], [1.158, 1.666, 1.591], [1.367, 0.076, 8.4], [6.723, 2.932, 9.424]], "O": [[3.774, 9.813, 6.313], [0.14, 1.787, 7.904], [3.808, 7.027, 5.035], [8.862, 10.034, 7.214], [1.341, 1.249, 4.36], [2.732, 10.011, 9.817], [4.099, 7.176, 10.2], [5.298, 8.803, 3.214], [2.038, 7.993, 7.471], [5.471, 1.632, 10.484], [0.839, 10.537, 6.413], [6.661, 5.929, 3.362], [8.397, 8.241, 2.404], [8.629, 10.883, 3.289], [1.113, 5.075, 7.575], [10.358, 4.315, 9.952], [9.756, 8.821, 4.651], [7.826, 9.076, 9.326], [9.492, 6.73, 9.943], [3.241, 4.526, 5.582], [9.197, 5.248, 4.575], [10.06, 2.472, 2.174], [4.453, 3.16, 3.413], [9.69, 7.255, 6.976], [5.315, 10.204, 8.659], [6.174, 0.058, 5.327], [1.123, 5.897, 2.33], [8.107, 10.265, 0.585], [6.691, 2.749, 4.487], [0.004, 9.946, 9.529], [5.626, 7.798, 7.391], [6.227, 2.292, 7.515], [3.765, 6.001, 2.493], [1.264, 1.883, 10.426], [0.68, 10.64, 1.723], [3.826, 0.356, 3.875], [10.702, 8.143, 1.004], [6.696, 6.954, 0.564], [5.526, 4.601, 8.943], [5.943, 4.916, 6.252], [8.372, 1.633, 9.87], [5.361, 9.612, 0.791], [4.122, 4.186, 0.66], [8.904, 1.719, 5.389], [1.798, 3.481, 2.408], [3.909, 5.921, 7.855], [9.468, 5.112, 1.592], [0.974, 6.61, 5.195], [3.119, 3.49, 8.958], [8.991, 4.234, 7.538], [3.326, 1.199, 1.219], [2.829, 8.545, 1.644], [1.51, 9.109, 4.153], [3.147, 1.117, 8.011], [6.047, 0.916, 2.671], [7.264, 3.146, 1.583], [1.966, 5.338, 10.874], [4.167, 1.985, 5.716], [7.487, 6.289, 8.245], [7.32, 8.357, 5.529], [0.463, 3.674, 5.049], [7.83, 4.426, 10.306]], "Sn": [[3.762, 5.22, 9.847], [7.917, 8.132, 7.545], [2.471, 6.237, 6.52], [2.396, 10.609, 5.077]]}}, "run_times": ["melt and quench on the learned potential PET-MAD-S 1.6 (with VASP's single points, to correct its pressure), 6 runs (97 to 102 atoms): 2,483 to 5,003 s each on 16 vCPUs (AMD EPYC, Intel Xeon).", "r²SCAN+rVV10 relaxation in VASP, 6 runs (97 to 102 atoms): 737 to 3,327 s each on 16 vCPUs (AMD EPYC, Intel Xeon).", "r²SCAN response to a field in VASP, 4 runs (97 to 100 atoms): 2,887 to 3,594 s each on 16 vCPUs (AMD EPYC).", "r²SCAN+rVV10 force constants in VASP, 4 runs (97 to 100 atoms): 1,154 to 1,414 s each on 16 vCPUs (AMD EPYC).", "r²SCAN+rVV10 elastic constants in VASP, 4 runs (97 to 100 atoms): 1,285 to 1,902 s each on 16 vCPUs (AMD EPYC, Intel Xeon).", "HSE06 levels in VASP, 4 runs (97 to 100 atoms): 232 to 571 s each on 16 vCPUs (AMD EPYC).", "r²SCAN optical spectrum in VASP, 4 runs (97 to 100 atoms): 1,607 to 2,436 s each on 16 vCPUs (AMD EPYC).", "r²SCAN+rVV10 elastic constants in VASP, with no result, 2 runs: 2,034 to 2,047 s each on 16 vCPUs (AMD EPYC)."]}